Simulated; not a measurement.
{"formula": "Sc0.733Ca0.267Si", "space_group": "Cmcm", "property": "random alloy", "of": {"alloy": "Sc1-xCaxSi", "x": 0.267}, "method": {"name": "r²SCAN on a special quasirandom cell of 60 atoms, at 0 K and without the entropy of mixing", "program": "The DFT code, and icet 4.0 for the arrangement", "known_error": "We have no test on such alloys, and in our tests on eight alloys of two metals, the mixing energy missed the measured or fitted one by 17 meV per atom on average, and by 48 in Cu–Au."}, "notes": ["Neither end member was found to have moments, and the cell was calculated without spin.", "The formation energy is relative to hcp Sc (ferromagnetic in r²SCAN, unlike the real metal; the moments lower that metal by about 40 meV per Sc atom), fcc Ca and diamond Si."], "structure": {"cell": {"a": 4.124, "b": 10.105, "c": 3.717}, "sites": [[{"Sc": 0.733, "Ca": 0.267}, "4c", 0, 0.1392, 0.25], ["Si", "4c", 0, 0.4221, 0.25]], "relaxed_in": "r²SCAN", "starting_structure": "one between the relaxed ScSi and CaSi, both begun in the structure of ScSi, which is a calculated one from the Materials Project"}, "values": {"mixing_energy_meV_per_atom": 65.7, "interaction_parameter_eV_per_shared_site": 0.672, "formation_energy_eV_per_atom": -0.735, "density_g_per_cm3": 3.08, "volume_Å3_per_atom": 19.36, "volume_above_vegards_law_percent": -0.6}, "ground_state": {"method": "r²SCAN", "program": "dft", "energy_above_hull_meV_per_atom": 66}, "notes_on_the_results": {"notes": ["The mixing energy takes the end members on the cell's own k-points, and would be 66.0 meV per atom with them on their usual meshes. In our tests on small cells of metals, the k-points left errors of up to 4 meV per atom in the mixing energy.", "The structure is the supercell's average, in ScSi's symmetry, and the atoms lie up to 0.22 Å from its sites. A learned potential took the relaxation's first steps, and DFT finished it."]}, "run_times": {"this_property": ["r²SCAN single point, 12 runs: from 4 s (4 atoms, 144 k-points, spin-polarised) to 20 s (8 atoms, 270 k-points, spin-polarised, light settings) on 4 vCPUs, summing to 99 s.", "r²SCAN relaxation, 2 runs (4 atoms): 7 s (480 k-points, 6 steps) and 33 s (2,880 k-points, 5 steps) on 4 vCPUs (Intel Xeon).", "r²SCAN single point with band energies (4 atoms, 560 k-points, bands at 491 k-points): 6 s on 4 vCPUs (AMD EPYC 9R45).", "The learned potential PET-MAD, first guess at the structure, which DFT may not use (4 atoms): 7 s on 4 vCPUs (AMD EPYC).", "r²SCAN single point, 6 runs (4 atoms): from 4 s (90 k-points, spin-polarised) to 38 s (1,200 k-points) on 4 vCPUs (Intel Xeon), summing to 94 s.", "r²SCAN single point (60 atoms, 80 k-points): 2.6 min on 16 vCPUs (Intel Xeon).", "r²SCAN relaxation, 3 runs (4 atoms): from 5 s (160 k-points, 2 steps) to 12 s (200 k-points, spin-polarised, 6 steps) on 4 vCPUs (Intel Xeon), summing to 26 s.", "r²SCAN relaxation, 2 runs: 12 s (4 atoms, 2,400 k-points, 3 steps) and 99 s (60 atoms, 36 k-points, 5 steps) on 16 vCPUs (Intel Xeon).", "r²SCAN single point with band energies (4 atoms, 480 k-points, bands at 369 k-points): 10 s on 4 vCPUs (Intel Xeon).", "The learned potential PET-MAD, relaxations of the shaken end members, with the choice of their supercell (60 atoms): 21 s on 4 vCPUs (AMD EPYC).", "icet and the learned potential PET-MAD, search for a special quasirandom structure, and its relaxation to start DFT from (60 atoms): 24 s on 4 vCPUs (AMD EPYC).", "Together these used 93 vCPU-minutes.", "Its runs, timed or not, include those on its pure end members."]}}